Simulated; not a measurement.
{"material": "amorphous Sm₀.₆Lu₀.₄O₁.₀₉N₀.₂₇ on 4H-SiC", "family": "amorphous insulators on GaN and silicon carbide", "design": {"channel": "4H-SiC", "host": "Sm", "guest": "Lu", "share": 0.4, "nitrogen": 0.2}, "what": "one periodic stack of amorphous Sm₀.₆Lu₀.₄O₁.₀₉N₀.₂₇ and 4H-SiC(0001), with two interfaces", "formula": "Lu16Sm24C120H24N14O51Si120", "method": "Quenched from the melt with the learned potential PET-MAD, and partly relaxed in r²SCAN (our DFT code) with the channel's inner planes held. The barriers use this stack's line-up, HSE06 edges for the channel, and dielectric-dependent PBE0 edges for the vibrating glass. The channel is two mirrored halves, whose backs are capped with hydrogen and face each other across a gap.", "check_against_measurements": {"summary": "Barriers for holes were compared with 18 photoemission values from three groups, mostly of simple oxides on GaN. A change of insulator within one group's values was 0.63 eV off, against 1.03 eV for predicting no change, but among the metal oxides alone it was hardly better than predicting no change. Barriers for electrons failed the same check (1.6 eV off, no better than no change), and oxynitrides, the interface's own dipole and the other properties are unchecked.", "properties": {"barrier for holes": {"bar": "missed, with an error in a change of 0.63 eV, where 0.5 was allowed and predicting no change gives 1.03", "least_change_taken_as_resolved": "0.65 eV"}}, "failed": {"barrier for electrons": "an error in a change of 1.63 eV, against a bar of 0.50 and 1.60 for predicting no change"}}, "known_limit": "Against 12 measured cases on GaN and SiC, ten of this method's conduction edges were within about 0.8 eV, as often high as low. MgO's was about 3 eV too low, and that of an oxide of Al and Ti 1.5 eV too high. So a change in the barrier for electrons between insulators was no better than predicting none. Where our DFT code holds a lanthanide's 4f shell in the core, it uses pslibrary's PAW files with an added f projector. That projector was set by agreement with VASP, so a repeat in VASP isn't wholly independent.", "caveats": ["The learned potential treated Sm as Y. DFT has Sm with its 4f shell in the core, so the edges leave out any 4f levels.", "By our own rule, a cell is partly crystallised if its cations' strongest Bragg peak is over half a perfect crystal's. Glassy ones have 0.15 to 0.4 of it, and some lie between.", "The hybrid's gaps of these glasses can miss those of real films by about 2 eV either way. Silica's is 9.9 eV against a measured 8.9 (Afanas'ev and Stesmans, 2000), and MgO's barriers on GaN are 2.3 eV for holes and 0.1 for electrons, against a measured 1.2 and 2.8 (Supardan and colleagues, 2019)."], "quench_ps": 13.8, "partly_crystallised": false, "strongest_bragg_peak_of_the_cations": 0.357, "barriers_ev": {"electrons": 0.03, "holes": 0.491}, "r2scan_gap_at_one_k_point_ev": 1.305, "largest_force_left_ev_angstrom": 0.069, "structure_from_learned_potential": {"lattice_angstrom": [[9.228, 5.328, 0.0], [-9.228, 5.328, 0.0], [0.0, 0.0, 45.047]], "sites_fractional": [["Si", 0.9978, 0.4989, 0.6086], ["Si", 0.1664, 0.8337, 0.6075], ["Si", 0.0007, 0.0023, 0.6104], ["Si", 0.1744, 0.3375, 0.6079], ["Si", 0.3343, 0.6689, 0.6112], ["Si", 0.3295, 0.1639, 0.6086], ["Si", 0.5046, 0.5013, 0.6088], ["Si", 0.6632, 0.8383, 0.6089], ["Si", 0.4997, 0.0045, 0.6097], ["Si", 0.6683, 0.3362, 0.6117], ["Si", 0.8351, 0.6727, 0.6092], ["Si", 0.8398, 0.1687, 0.6088], ["C", 0.1675, 0.6655, 0.5955], ["C", 0.334, 0.0009, 0.594], ["C", 0.1664, 0.1674, 0.5941], ["C", 0.339, 0.5065, 0.5949], ["C", 0.496, 0.8355, 0.5952], ["C", 0.5001, 0.3322, 0.5953], ["C", 0.6676, 0.671, 0.5949], ["C", 0.8333, 0.0001, 0.5945], ["C", 0.6696, 0.1696, 0.5959], ["C", 0.8326, 0.5026, 0.5952], ["C", 0.0007, 0.836, 0.5944], ["C", 0.0045, 0.3362, 0.5942], ["Si", 0.1672, 0.6666, 0.553], ["Si", 0.3332, 0.9999, 0.5525], ["Si", 0.1663, 0.1665, 0.5527], ["Si", 0.3346, 0.5017, 0.5529], ["Si", 0.4988, 0.8334, 0.5531], ["Si", 0.5002, 0.3329, 0.5532], ["Si", 0.6669, 0.6676, 0.5529], ["Si", 0.8334, 0.9998, 0.5529], ["Si", 0.667, 0.1673, 0.5534], ["Si", 0.8326, 0.5001, 0.5531], ["Si", 0.0003, 0.8339, 0.5527], ["Si", 0.0006, 0.3336, 0.5526], ["C", 0.1667, 0.5, 0.5386], ["C", 0.3333, 0.8333, 0.5386], ["C", 0.1667, 1.0, 0.5386], ["C", 0.3333, 0.3333, 0.5386], ["C", 0.5, 0.6667, 0.5386], ["C", 0.5, 0.1667, 0.5386], ["C", 0.6667, 0.5, 0.5386], ["C", 0.8333, 0.8333, 0.5386], ["C", 0.6667, 1.0, 0.5386], ["C", 0.8333, 0.3333, 0.5386], ["C", 0.0, 0.6667, 0.5386], ["C", 0.0, 0.1667, 0.5386], ["Si", 0.1667, 0.5, 0.4966], ["Si", 0.3333, 0.8333, 0.4966], ["Si", 0.1667, 1.0, 0.4966], ["Si", 0.3333, 0.3333, 0.4966], ["Si", 0.5, 0.6667, 0.4966], ["Si", 0.5, 0.1667, 0.4966], ["Si", 0.6667, 0.5, 0.4966], ["Si", 0.8333, 0.8333, 0.4966], ["Si", 0.6667, 1.0, 0.4966], ["Si", 0.8333, 0.3333, 0.4966], ["Si", 0.0, 0.6667, 0.4966], ["Si", 0.0, 0.1667, 0.4966], ["C", 0.1667, 0.6667, 0.4826], ["C", 0.3333, 0.0, 0.4826], ["C", 0.1667, 0.1667, 0.4826], ["C", 0.3333, 0.5, 0.4826], ["C", 0.5, 0.8333, 0.4826], ["C", 0.5, 0.3333, 0.4826], ["C", 0.6667, 0.6667, 0.4826], ["C", 0.8333, 0.0, 0.4826], ["C", 0.6667, 0.1667, 0.4826], ["C", 0.8333, 0.5, 0.4826], ["C", 0.0, 0.8333, 0.4826], ["C", 0.0, 0.3333, 0.4826], ["Si", 0.1667, 0.6667, 0.4406], ["Si", 0.3333, 0.0, 0.4406], ["Si", 0.1667, 0.1667, 0.4406], ["Si", 0.3333, 0.5, 0.4406], ["Si", 0.5, 0.8333, 0.4406], ["Si", 0.5, 0.3333, 0.4406], ["Si", 0.6667, 0.6667, 0.4406], ["Si", 0.8333, 0.0, 0.4406], ["Si", 0.6667, 0.1667, 0.4406], ["Si", 0.8333, 0.5, 0.4406], ["Si", 0.0, 0.8333, 0.4406], ["Si", 0.0, 0.3333, 0.4406], ["C", 1.0, 0.5, 0.4268], ["C", 0.1667, 0.8333, 0.4268], ["C", 0.0, 0.0, 0.4268], ["C", 0.1667, 0.3333, 0.4268], ["C", 0.3333, 0.6667, 0.4268], ["C", 0.3333, 0.1667, 0.4268], ["C", 0.5, 0.5, 0.4268], ["C", 0.6667, 0.8333, 0.4268], ["C", 0.5, 1.0, 0.4268], ["C", 0.6667, 0.3333, 0.4268], ["C", 0.8333, 0.6667, 0.4268], ["C", 0.8333, 0.1667, 0.4268], ["Si", 1.0, 0.5, 0.3848], ["Si", 0.1667, 0.8333, 0.3848], ["Si", 0.0, 0.0, 0.3848], ["Si", 0.1667, 0.3333, 0.3848], ["Si", 0.3333, 0.6667, 0.3848], ["Si", 0.3333, 0.1667, 0.3848], ["Si", 0.5, 0.5, 0.3848], ["Si", 0.6667, 0.8333, 0.3848], ["Si", 0.5, 1.0, 0.3848], ["Si", 0.6667, 0.3333, 0.3848], ["Si", 0.8333, 0.6667, 0.3848], ["Si", 0.8333, 0.1667, 0.3848], ["C", 0.1667, 0.6667, 0.3708], ["C", 0.3333, 0.0, 0.3708], ["C", 0.1667, 0.1667, 0.3708], ["C", 0.3333, 0.5, 0.3708], ["C", 0.5, 0.8333, 0.3708], ["C", 0.5, 0.3333, 0.3708], ["C", 0.6667, 0.6667, 0.3708], ["C", 0.8333, 0.0, 0.3708], ["C", 0.6667, 0.1667, 0.3708], ["C", 0.8333, 0.5, 0.3708], ["C", 0.0, 0.8333, 0.3708], ["C", 0.0, 0.3333, 0.3708], ["H", 0.1667, 0.6667, 0.347], ["H", 0.3333, 0.0, 0.347], ["H", 0.1667, 0.1667, 0.347], ["H", 0.3333, 0.5, 0.347], ["H", 0.5, 0.8333, 0.347], ["H", 0.5, 0.3333, 0.347], ["H", 0.6667, 0.6667, 0.347], ["H", 0.8333, 0.0, 0.347], ["H", 0.6667, 0.1667, 0.347], ["H", 0.8333, 0.5, 0.347], ["H", 0.0, 0.8333, 0.347], ["H", 0.0, 0.3333, 0.347], ["Si", 0.0001, 0.5023, 0.9983], ["Si", 0.1665, 0.8328, 0.9988], ["Si", 0.9981, 0.0008, 0.0022], ["Si", 0.1621, 0.3318, 0.9999], ["Si", 0.3335, 0.6629, 0.9992], ["Si", 0.3261, 0.1656, 0.9991], ["Si", 0.4999, 0.4957, 0.999], ["Si", 0.6663, 0.8311, 0.9966], ["Si", 0.4971, 0.0001, 0.9967], ["Si", 0.6664, 0.3329, 0.0004], ["Si", 0.8305, 0.6659, 0.0018], ["Si", 0.8301, 0.1665, 0.9985], ["C", 0.166, 0.6668, 0.0133], ["C", 0.3305, 0.0, 0.0127], ["C", 0.1643, 0.167, 0.0147], ["C", 0.3328, 0.4958, 0.0138], ["C", 0.5003, 0.8339, 0.0125], ["C", 0.4973, 0.3296, 0.0137], ["C", 0.6635, 0.6654, 0.0139], ["C", 0.8298, 0.9996, 0.0131], ["C", 0.6646, 0.1653, 0.0134], ["C", 0.8334, 0.4997, 0.0141], ["C", 0.0001, 0.8328, 0.0142], ["C", 0.9963, 0.334, 0.0133], ["Si", 0.1667, 0.6668, 0.0553], ["Si", 0.3332, 0.9998, 0.055], ["Si", 0.1664, 0.1668, 0.0562], ["Si", 0.3337, 0.4994, 0.0555], ["Si", 0.5005, 0.8338, 0.0546], ["Si", 0.4993, 0.3325, 0.0556], ["Si", 0.6652, 0.6665, 0.0556], ["Si", 0.8323, 0.9999, 0.0554], ["Si", 0.6661, 0.1659, 0.0553], ["Si", 0.8336, 0.4996, 0.0559], ["Si", 0.0006, 0.8338, 0.0562], ["Si", 0.9991, 0.3338, 0.0553], ["C", 0.1667, 0.5, 0.0697], ["C", 0.3333, 0.8333, 0.0697], ["C", 0.1667, 1.0, 0.0697], ["C", 0.3333, 0.3333, 0.0697], ["C", 0.5, 0.6667, 0.0697], ["C", 0.5, 0.1667, 0.0697], ["C", 0.6667, 0.5, 0.0697], ["C", 0.8333, 0.8333, 0.0697], ["C", 0.6667, 1.0, 0.0697], ["C", 0.8333, 0.3333, 0.0697], ["C", 0.0, 0.6667, 0.0697], ["C", 0.0, 0.1667, 0.0697], ["Si", 0.1667, 0.5, 0.1118], ["Si", 0.3333, 0.8333, 0.1118], ["Si", 0.1667, 1.0, 0.1118], ["Si", 0.3333, 0.3333, 0.1118], ["Si", 0.5, 0.6667, 0.1118], ["Si", 0.5, 0.1667, 0.1118], ["Si", 0.6667, 0.5, 0.1118], ["Si", 0.8333, 0.8333, 0.1118], ["Si", 0.6667, 1.0, 0.1118], ["Si", 0.8333, 0.3333, 0.1118], ["Si", 0.0, 0.6667, 0.1118], ["Si", 0.0, 0.1667, 0.1118], ["C", 0.1667, 0.6667, 0.1258], ["C", 0.3333, 0.0, 0.1258], ["C", 0.1667, 0.1667, 0.1258], ["C", 0.3333, 0.5, 0.1258], ["C", 0.5, 0.8333, 0.1258], ["C", 0.5, 0.3333, 0.1258], ["C", 0.6667, 0.6667, 0.1258], ["C", 0.8333, 0.0, 0.1258], ["C", 0.6667, 0.1667, 0.1258], ["C", 0.8333, 0.5, 0.1258], ["C", 0.0, 0.8333, 0.1258], ["C", 0.0, 0.3333, 0.1258], ["Si", 0.1667, 0.6667, 0.1677], ["Si", 0.3333, 0.0, 0.1677], ["Si", 0.1667, 0.1667, 0.1677], ["Si", 0.3333, 0.5, 0.1677], ["Si", 0.5, 0.8333, 0.1677], ["Si", 0.5, 0.3333, 0.1677], ["Si", 0.6667, 0.6667, 0.1677], ["Si", 0.8333, 0.0, 0.1677], ["Si", 0.6667, 0.1667, 0.1677], ["Si", 0.8333, 0.5, 0.1677], ["Si", 0.0, 0.8333, 0.1677], ["Si", 0.0, 0.3333, 0.1677], ["C", 1.0, 0.5, 0.1815], ["C", 0.1667, 0.8333, 0.1815], ["C", 0.0, 0.0, 0.1815], ["C", 0.1667, 0.3333, 0.1815], ["C", 0.3333, 0.6667, 0.1815], ["C", 0.3333, 0.1667, 0.1815], ["C", 0.5, 0.5, 0.1815], ["C", 0.6667, 0.8333, 0.1815], ["C", 0.5, 1.0, 0.1815], ["C", 0.6667, 0.3333, 0.1815], ["C", 0.8333, 0.6667, 0.1815], ["C", 0.8333, 0.1667, 0.1815], ["Si", 1.0, 0.5, 0.2236], ["Si", 0.1667, 0.8333, 0.2236], ["Si", 0.0, 0.0, 0.2236], ["Si", 0.1667, 0.3333, 0.2236], ["Si", 0.3333, 0.6667, 0.2236], ["Si", 0.3333, 0.1667, 0.2236], ["Si", 0.5, 0.5, 0.2236], ["Si", 0.6667, 0.8333, 0.2236], ["Si", 0.5, 1.0, 0.2236], ["Si", 0.6667, 0.3333, 0.2236], ["Si", 0.8333, 0.6667, 0.2236], ["Si", 0.8333, 0.1667, 0.2236], ["C", 0.1667, 0.6667, 0.2376], ["C", 0.3333, 0.0, 0.2376], ["C", 0.1667, 0.1667, 0.2376], ["C", 0.3333, 0.5, 0.2376], ["C", 0.5, 0.8333, 0.2376], ["C", 0.5, 0.3333, 0.2376], ["C", 0.6667, 0.6667, 0.2376], ["C", 0.8333, 0.0, 0.2376], ["C", 0.6667, 0.1667, 0.2376], ["C", 0.8333, 0.5, 0.2376], ["C", 0.0, 0.8333, 0.2376], ["C", 0.0, 0.3333, 0.2376], ["H", 0.1667, 0.6667, 0.2613], ["H", 0.3333, 0.0, 0.2613], ["H", 0.1667, 0.1667, 0.2613], ["H", 0.3333, 0.5, 0.2613], ["H", 0.5, 0.8333, 0.2613], ["H", 0.5, 0.3333, 0.2613], ["H", 0.6667, 0.6667, 0.2613], ["H", 0.8333, 0.0, 0.2613], ["H", 0.6667, 0.1667, 0.2613], ["H", 0.8333, 0.5, 0.2613], ["H", 0.0, 0.8333, 0.2613], ["H", 0.0, 0.3333, 0.2613], ["Lu", 0.8737, 0.3806, 0.8064], ["Sm", 0.8304, 0.297, 0.6783], ["O", 0.1499, 0.2355, 0.8565], ["N", 0.0018, 0.0022, 0.6477], ["O", 0.1699, 0.6558, 0.7522], ["Lu", 0.0589, 0.1963, 0.6766], ["O", 0.2228, 0.0758, 0.8182], ["O", 0.1551, 0.8284, 0.9618], ["O", 0.6776, 0.1751, 0.782], ["Sm", 0.8076, 0.8649, 0.6765], ["O", 0.0945, 0.8722, 0.7613], ["O", 0.4506, 0.1073, 0.8577], ["N", 0.6331, 0.1577, 0.7057], ["Sm", 0.2053, 0.679, 0.9324], ["Sm", 0.6604, 0.3193, 0.7409], ["O", 0.8341, 0.6873, 0.6454], ["O", 0.4877, 0.4865, 0.8424], ["O", 0.5209, 0.3685, 0.7052], ["O", 0.1391, 0.4383, 0.8043], ["Sm", 0.9884, 0.861, 0.9398], ["N", 0.8061, 0.8327, 0.8469], ["O", 0.9454, 0.8092, 0.7065], ["N", 0.6711, 0.341, 0.6498], ["Sm", 0.1128, 0.4227, 0.7468], ["O", 0.866, 0.1722, 0.8328], ["O", 0.8227, 0.1635, 0.962], ["O", 0.999, 0.5071, 0.9615], ["O", 0.9921, 0.4942, 0.6445], ["Sm", 0.5603, 0.6999, 0.8621], ["Lu", 0.5376, 0.3641, 0.8724], ["Sm", 0.7082, 0.0513, 0.7408], ["Sm", 0.892, 0.3311, 0.9281], ["O", 0.3643, 0.2288, 0.9013], ["Lu", 0.7168, 0.5222, 0.9318], ["O", 0.8956, 0.4112, 0.7586], ["Sm", 0.3345, 0.664, 0.7929], ["O", 0.2788, 0.8512, 0.6948], ["O", 0.2018, 0.3484, 0.6434], ["Lu", 0.6279, 0.5289, 0.8037], ["N", 0.6857, 0.329, 0.9035], ["Lu", 0.2241, 0.2759, 0.808], ["N", 0.1505, 0.8317, 0.8593], ["Lu", 0.6405, 0.9779, 0.9329], ["O", 0.6981, 0.5522, 0.7568], ["O", 0.5914, 0.9426, 0.8448], ["Lu", 0.2284, 0.0639, 0.8664], ["O", 0.4347, 0.3328, 0.7899], ["Lu", 0.4968, 0.6507, 0.9359], ["N", 0.1298, 0.4282, 0.6974], ["Lu", 0.1231, 0.8474, 0.8072], ["Sm", 0.3428, 0.283, 0.7404], ["O", 0.8634, 0.1767, 0.6444], ["N", 0.8684, 0.0643, 0.7057], ["O", 0.5895, 0.6743, 0.6961], ["N", 0.6753, 0.8292, 0.9585], ["Lu", 0.4888, 0.1873, 0.9369], ["Sm", 0.1458, 0.9496, 0.6745], ["Sm", 0.0032, 0.0018, 0.7391], ["Sm", 0.7014, 0.1911, 0.8621], ["O", 0.493, 0.0118, 0.646], ["O", 0.7901, 0.9152, 0.7639], ["Lu", 0.5803, 0.6948, 0.7443], ["Sm", 0.5009, 0.8764, 0.6818], ["O", 0.1454, 0.3145, 0.9645], ["O", 0.9383, 0.453, 0.8547], ["Sm", 0.1349, 0.4461, 0.857], ["O", 0.5589, 0.6994, 0.797], ["O", 0.4236, 0.1311, 0.7532], ["O", 0.5132, 0.4896, 0.9624], ["Sm", 0.92, 0.0546, 0.8694], ["O", 0.5841, 0.5622, 0.9002], ["N", 0.1936, 0.1331, 0.7044], ["O", 0.6711, 0.3425, 0.9638], ["N", 0.4529, 0.7894, 0.903], ["O", 0.3297, 0.6537, 0.8434], ["O", 0.3128, 0.1728, 0.9627], ["Sm", 0.3642, 0.4998, 0.6773], ["O", 0.8702, 0.5077, 0.7026], ["Sm", 0.1162, 0.6141, 0.6815], ["O", 0.1193, 0.4266, 0.9072], ["Lu", 0.4871, 0.1889, 0.6753], ["O", 0.9207, 0.6271, 0.8065], ["N", 0.3294, 0.646, 0.9623], ["Sm", 0.7335, 0.9351, 0.81], ["O", 0.3317, 0.6673, 0.6494], ["O", 0.9155, 0.6788, 0.9098], ["O", 0.1291, 0.2154, 0.765], ["Lu", 0.3777, 0.8589, 0.862], ["Sm", 0.2015, 0.2641, 0.9242], ["O", 0.6628, 0.3518, 0.8289], ["Sm", 0.4678, 0.141, 0.8023], ["N", 0.4965, 0.0155, 0.9592], ["Lu", 0.7018, 0.5301, 0.6771], ["O", 0.3337, 0.8786, 0.7975], ["O", 0.6453, 0.848, 0.6447], ["O", 0.3589, 0.5114, 0.7501], ["N", 0.5002, 0.8475, 0.7352], ["O", 0.8357, 0.6724, 0.966], ["Lu", 0.3191, 0.8916, 0.7434], ["O", 0.0588, 0.0409, 0.9063], ["Sm", 0.9407, 0.6441, 0.7475], ["Sm", 0.9231, 0.6604, 0.8609], ["O", 0.3176, 0.1416, 0.6445], ["O", 0.8001, 0.1226, 0.8987], ["O", 0.5148, 0.5004, 0.645]]}, "structure_after_r2scan": {"lattice_angstrom": [[9.228, 5.328, 0.0], [-9.228, 5.328, 0.0], [0.0, 0.0, 45.047]], "sites_fractional": [["Si", 0.9968, 0.4983, 0.6091], ["Si", 0.1681, 0.8343, 0.5995], ["Si", 0.0018, 0.0043, 0.6096], ["Si", 0.1743, 0.3375, 0.6076], ["Si", 0.337, 0.6686, 0.6112], ["Si", 0.3302, 0.1671, 0.6075], ["Si", 0.5055, 0.501, 0.6082], ["Si", 0.6642, 0.837, 0.6083], ["Si", 0.5014, 0.003, 0.6086], ["Si", 0.6693, 0.335, 0.6108], ["Si", 0.835, 0.6698, 0.6086], ["Si", 0.8399, 0.1667, 0.6078], ["C", 0.1684, 0.6658, 0.5958], ["C", 0.3351, 0.0019, 0.5934], ["C", 0.1666, 0.1681, 0.5935], ["C", 0.3394, 0.5061, 0.5948], ["C", 0.4969, 0.8346, 0.5948], ["C", 0.501, 0.3322, 0.5947], ["C", 0.6691, 0.6706, 0.5945], ["C", 0.8339, 0.9988, 0.5939], ["C", 0.6701, 0.1684, 0.5954], ["C", 0.8336, 0.5021, 0.5948], ["C", 0.0015, 0.8357, 0.5942], ["C", 0.0047, 0.337, 0.5943], ["Si", 0.1672, 0.6656, 0.5521], ["Si", 0.3342, 0.0009, 0.5513], ["Si", 0.1662, 0.1672, 0.5524], ["Si", 0.3352, 0.5018, 0.5529], ["Si", 0.4995, 0.8331, 0.5529], ["Si", 0.5003, 0.3333, 0.5529], ["Si", 0.6668, 0.667, 0.5528], ["Si", 0.8335, 0.9999, 0.5526], ["Si", 0.6676, 0.167, 0.5532], ["Si", 0.8322, 0.4993, 0.553], ["Si", 0.9994, 0.8338, 0.5517], ["Si", 0.0003, 0.3336, 0.5527], ["C", 0.1667, 0.5, 0.5386], ["C", 0.3333, 0.8333, 0.5386], ["C", 0.1667, 1.0, 0.5386], ["C", 0.3333, 0.3333, 0.5386], ["C", 0.5, 0.6667, 0.5386], ["C", 0.5, 0.1667, 0.5386], ["C", 0.6667, 0.5, 0.5386], ["C", 0.8333, 0.8333, 0.5386], ["C", 0.6667, 1.0, 0.5386], ["C", 0.8333, 0.3333, 0.5386], ["C", 0.0, 0.6667, 0.5386], ["C", 0.0, 0.1667, 0.5386], ["Si", 0.1667, 0.5, 0.4966], ["Si", 0.3333, 0.8333, 0.4966], ["Si", 0.1667, 1.0, 0.4966], ["Si", 0.3333, 0.3333, 0.4966], ["Si", 0.5, 0.6667, 0.4966], ["Si", 0.5, 0.1667, 0.4966], ["Si", 0.6667, 0.5, 0.4966], ["Si", 0.8333, 0.8333, 0.4966], ["Si", 0.6667, 1.0, 0.4966], ["Si", 0.8333, 0.3333, 0.4966], ["Si", 0.0, 0.6667, 0.4966], ["Si", 0.0, 0.1667, 0.4966], ["C", 0.1667, 0.6667, 0.4826], ["C", 0.3333, 0.0, 0.4826], ["C", 0.1667, 0.1667, 0.4826], ["C", 0.3333, 0.5, 0.4826], ["C", 0.5, 0.8333, 0.4826], ["C", 0.5, 0.3333, 0.4826], ["C", 0.6667, 0.6667, 0.4826], ["C", 0.8333, 0.0, 0.4826], ["C", 0.6667, 0.1667, 0.4826], ["C", 0.8333, 0.5, 0.4826], ["C", 0.0, 0.8333, 0.4826], ["C", 0.0, 0.3333, 0.4826], ["Si", 0.1667, 0.6667, 0.4406], ["Si", 0.3333, 0.0, 0.4406], ["Si", 0.1667, 0.1667, 0.4406], ["Si", 0.3333, 0.5, 0.4406], ["Si", 0.5, 0.8333, 0.4406], ["Si", 0.5, 0.3333, 0.4406], ["Si", 0.6667, 0.6667, 0.4406], ["Si", 0.8333, 0.0, 0.4406], ["Si", 0.6667, 0.1667, 0.4406], ["Si", 0.8333, 0.5, 0.4406], ["Si", 0.0, 0.8333, 0.4406], ["Si", 0.0, 0.3333, 0.4406], ["C", 1.0, 0.5, 0.4268], ["C", 0.1667, 0.8333, 0.4268], ["C", 0.0, 0.0, 0.4268], ["C", 0.1667, 0.3333, 0.4268], ["C", 0.3333, 0.6667, 0.4268], ["C", 0.3333, 0.1667, 0.4268], ["C", 0.5, 0.5, 0.4268], ["C", 0.6667, 0.8333, 0.4268], ["C", 0.5, 1.0, 0.4268], ["C", 0.6667, 0.3333, 0.4268], ["C", 0.8333, 0.6667, 0.4268], ["C", 0.8333, 0.1667, 0.4268], ["Si", 1.0, 0.5, 0.3848], ["Si", 0.1667, 0.8333, 0.3848], ["Si", 0.0, 0.0, 0.3848], ["Si", 0.1667, 0.3333, 0.3848], ["Si", 0.3333, 0.6667, 0.3848], ["Si", 0.3333, 0.1667, 0.3848], ["Si", 0.5, 0.5, 0.3848], ["Si", 0.6667, 0.8333, 0.3848], ["Si", 0.5, 1.0, 0.3848], ["Si", 0.6667, 0.3333, 0.3848], ["Si", 0.8333, 0.6667, 0.3848], ["Si", 0.8333, 0.1667, 0.3848], ["C", 0.1667, 0.6667, 0.3708], ["C", 0.3333, 0.0, 0.3708], ["C", 0.1667, 0.1667, 0.3708], ["C", 0.3333, 0.5, 0.3708], ["C", 0.5, 0.8333, 0.3708], ["C", 0.5, 0.3333, 0.3708], ["C", 0.6667, 0.6667, 0.3708], ["C", 0.8333, 0.0, 0.3708], ["C", 0.6667, 0.1667, 0.3708], ["C", 0.8333, 0.5, 0.3708], ["C", 0.0, 0.8333, 0.3708], ["C", 0.0, 0.3333, 0.3708], ["H", 0.1667, 0.6667, 0.347], ["H", 0.3333, 0.0, 0.347], ["H", 0.1667, 0.1667, 0.347], ["H", 0.3333, 0.5, 0.347], ["H", 0.5, 0.8333, 0.347], ["H", 0.5, 0.3333, 0.347], ["H", 0.6667, 0.6667, 0.347], ["H", 0.8333, 0.0, 0.347], ["H", 0.6667, 0.1667, 0.347], ["H", 0.8333, 0.5, 0.347], ["H", 0.0, 0.8333, 0.347], ["H", 0.0, 0.3333, 0.347], ["Si", 0.0007, 0.5026, 0.9993], ["Si", 0.1683, 0.8324, 0.9993], ["Si", 0.9981, 0.001, 0.0096], ["Si", 0.1584, 0.3292, 0.9999], ["Si", 0.3342, 0.6612, 0.9992], ["Si", 0.3286, 0.1642, 0.9999], ["Si", 0.4975, 0.4925, 0.9992], ["Si", 0.6669, 0.828, 0.9969], ["Si", 0.4966, 0.9974, 0.9971], ["Si", 0.6669, 0.3316, 0.0011], ["Si", 0.8256, 0.6588, 0.0025], ["Si", 0.8294, 0.1664, 0.9995], ["C", 0.1674, 0.667, 0.0136], ["C", 0.3308, 0.9986, 0.0133], ["C", 0.1655, 0.1665, 0.0151], ["C", 0.3304, 0.4925, 0.0136], ["C", 0.5014, 0.8323, 0.0125], ["C", 0.4976, 0.3286, 0.014], ["C", 0.6615, 0.6624, 0.0142], ["C", 0.8297, 0.9985, 0.0135], ["C", 0.6636, 0.1634, 0.0138], ["C", 0.8333, 0.4977, 0.015], ["C", 0.9981, 0.8316, 0.0136], ["C", 0.9956, 0.333, 0.0138], ["Si", 0.1677, 0.667, 0.0554], ["Si", 0.3339, 0.9995, 0.0552], ["Si", 0.1677, 0.1677, 0.0571], ["Si", 0.333, 0.4989, 0.0553], ["Si", 0.5004, 0.8331, 0.0546], ["Si", 0.4996, 0.3323, 0.0557], ["Si", 0.664, 0.6653, 0.0557], ["Si", 0.8313, 0.9997, 0.0565], ["Si", 0.6658, 0.166, 0.0554], ["Si", 0.833, 0.4986, 0.0562], ["Si", 0.0002, 0.8328, 0.0569], ["Si", 0.999, 0.3341, 0.0555], ["C", 0.1667, 0.5, 0.0697], ["C", 0.3333, 0.8333, 0.0697], ["C", 0.1667, 1.0, 0.0697], ["C", 0.3333, 0.3333, 0.0697], ["C", 0.5, 0.6667, 0.0697], ["C", 0.5, 0.1667, 0.0697], ["C", 0.6667, 0.5, 0.0697], ["C", 0.8333, 0.8333, 0.0697], ["C", 0.6667, 1.0, 0.0697], ["C", 0.8333, 0.3333, 0.0697], ["C", 0.0, 0.6667, 0.0697], ["C", 0.0, 0.1667, 0.0697], ["Si", 0.1667, 0.5, 0.1118], ["Si", 0.3333, 0.8333, 0.1118], ["Si", 0.1667, 1.0, 0.1118], ["Si", 0.3333, 0.3333, 0.1118], ["Si", 0.5, 0.6667, 0.1118], ["Si", 0.5, 0.1667, 0.1118], ["Si", 0.6667, 0.5, 0.1118], ["Si", 0.8333, 0.8333, 0.1118], ["Si", 0.6667, 1.0, 0.1118], ["Si", 0.8333, 0.3333, 0.1118], ["Si", 0.0, 0.6667, 0.1118], ["Si", 0.0, 0.1667, 0.1118], ["C", 0.1667, 0.6667, 0.1258], ["C", 0.3333, 0.0, 0.1258], ["C", 0.1667, 0.1667, 0.1258], ["C", 0.3333, 0.5, 0.1258], ["C", 0.5, 0.8333, 0.1258], ["C", 0.5, 0.3333, 0.1258], ["C", 0.6667, 0.6667, 0.1258], ["C", 0.8333, 0.0, 0.1258], ["C", 0.6667, 0.1667, 0.1258], ["C", 0.8333, 0.5, 0.1258], ["C", 0.0, 0.8333, 0.1258], ["C", 0.0, 0.3333, 0.1258], ["Si", 0.1667, 0.6667, 0.1677], ["Si", 0.3333, 0.0, 0.1677], ["Si", 0.1667, 0.1667, 0.1677], ["Si", 0.3333, 0.5, 0.1677], ["Si", 0.5, 0.8333, 0.1677], ["Si", 0.5, 0.3333, 0.1677], ["Si", 0.6667, 0.6667, 0.1677], ["Si", 0.8333, 0.0, 0.1677], ["Si", 0.6667, 0.1667, 0.1677], ["Si", 0.8333, 0.5, 0.1677], ["Si", 0.0, 0.8333, 0.1677], ["Si", 0.0, 0.3333, 0.1677], ["C", 1.0, 0.5, 0.1815], ["C", 0.1667, 0.8333, 0.1815], ["C", 0.0, 0.0, 0.1815], ["C", 0.1667, 0.3333, 0.1815], ["C", 0.3333, 0.6667, 0.1815], ["C", 0.3333, 0.1667, 0.1815], ["C", 0.5, 0.5, 0.1815], ["C", 0.6667, 0.8333, 0.1815], ["C", 0.5, 1.0, 0.1815], ["C", 0.6667, 0.3333, 0.1815], ["C", 0.8333, 0.6667, 0.1815], ["C", 0.8333, 0.1667, 0.1815], ["Si", 1.0, 0.5, 0.2236], ["Si", 0.1667, 0.8333, 0.2236], ["Si", 0.0, 0.0, 0.2236], ["Si", 0.1667, 0.3333, 0.2236], ["Si", 0.3333, 0.6667, 0.2236], ["Si", 0.3333, 0.1667, 0.2236], ["Si", 0.5, 0.5, 0.2236], ["Si", 0.6667, 0.8333, 0.2236], ["Si", 0.5, 1.0, 0.2236], ["Si", 0.6667, 0.3333, 0.2236], ["Si", 0.8333, 0.6667, 0.2236], ["Si", 0.8333, 0.1667, 0.2236], ["C", 0.1667, 0.6667, 0.2376], ["C", 0.3333, 0.0, 0.2376], ["C", 0.1667, 0.1667, 0.2376], ["C", 0.3333, 0.5, 0.2376], ["C", 0.5, 0.8333, 0.2376], ["C", 0.5, 0.3333, 0.2376], ["C", 0.6667, 0.6667, 0.2376], ["C", 0.8333, 0.0, 0.2376], ["C", 0.6667, 0.1667, 0.2376], ["C", 0.8333, 0.5, 0.2376], ["C", 0.0, 0.8333, 0.2376], ["C", 0.0, 0.3333, 0.2376], ["H", 0.1667, 0.6667, 0.2613], ["H", 0.3333, 0.0, 0.2613], ["H", 0.1667, 0.1667, 0.2613], ["H", 0.3333, 0.5, 0.2613], ["H", 0.5, 0.8333, 0.2613], ["H", 0.5, 0.3333, 0.2613], ["H", 0.6667, 0.6667, 0.2613], ["H", 0.8333, 0.0, 0.2613], ["H", 0.6667, 0.1667, 0.2613], ["H", 0.8333, 0.5, 0.2613], ["H", 0.0, 0.8333, 0.2613], ["H", 0.0, 0.3333, 0.2613], ["Lu", 0.8856, 0.3739, 0.8072], ["Sm", 0.8361, 0.289, 0.6785], ["O", 0.161, 0.2287, 0.8606], ["N", 0.0056, 0.0011, 0.6468], ["O", 0.1628, 0.6442, 0.747], ["Lu", 0.0625, 0.1949, 0.6762], ["O", 0.2225, 0.0696, 0.8206], ["O", 0.1534, 0.8313, 0.9627], ["O", 0.6942, 0.1506, 0.7918], ["Sm", 0.8114, 0.8634, 0.6768], ["O", 0.1064, 0.8723, 0.7631], ["O", 0.4546, 0.1011, 0.8583], ["N", 0.6235, 0.1393, 0.7035], ["Sm", 0.2154, 0.6901, 0.9316], ["Sm", 0.6623, 0.3222, 0.7387], ["O", 0.8431, 0.6864, 0.6447], ["O", 0.453, 0.4545, 0.8416], ["O", 0.5224, 0.3656, 0.7033], ["O", 0.1326, 0.4299, 0.804], ["Sm", 0.9755, 0.8587, 0.942], ["N", 0.808, 0.8081, 0.8464], ["O", 0.9588, 0.8028, 0.7064], ["N", 0.6736, 0.3394, 0.6488], ["Sm", 0.1047, 0.4002, 0.7474], ["O", 0.8928, 0.1721, 0.8353], ["O", 0.8183, 0.1559, 0.9632], ["O", 0.0035, 0.5114, 0.963], ["O", 0.9957, 0.5012, 0.645], ["Sm", 0.5535, 0.6873, 0.8612], ["Lu", 0.5345, 0.3524, 0.8723], ["Sm", 0.7069, 0.0514, 0.7438], ["Sm", 0.8997, 0.334, 0.9294], ["O", 0.3709, 0.2126, 0.9024], ["Lu", 0.7107, 0.5143, 0.932], ["O", 0.8856, 0.3873, 0.759], ["Sm", 0.3356, 0.6574, 0.7916], ["O", 0.2896, 0.8531, 0.6954], ["O", 0.2009, 0.3456, 0.6431], ["Lu", 0.6207, 0.5174, 0.805], ["N", 0.689, 0.3306, 0.9039], ["Lu", 0.2375, 0.2738, 0.8116], ["N", 0.1539, 0.8232, 0.8612], ["Lu", 0.644, 0.9766, 0.934], ["O", 0.6886, 0.5433, 0.7588], ["O", 0.5991, 0.936, 0.8463], ["Lu", 0.231, 0.0545, 0.869], ["O", 0.4372, 0.3208, 0.7903], ["Lu", 0.5026, 0.6518, 0.9362], ["N", 0.1239, 0.417, 0.6971], ["Lu", 0.1271, 0.8427, 0.8094], ["Sm", 0.3491, 0.28, 0.7414], ["O", 0.8627, 0.1667, 0.6433], ["N", 0.8707, 0.0686, 0.7063], ["O", 0.5985, 0.669, 0.6977], ["N", 0.688, 0.8302, 0.9587], ["Lu", 0.4903, 0.1824, 0.9385], ["Sm", 0.155, 0.9499, 0.6738], ["Sm", 0.0073, 0.9969, 0.7402], ["Sm", 0.7121, 0.1904, 0.8627], ["O", 0.484, 0.0075, 0.6446], ["O", 0.7846, 0.8947, 0.7623], ["Lu", 0.5862, 0.6897, 0.7453], ["Sm", 0.5148, 0.8881, 0.6828], ["O", 0.1296, 0.2978, 0.9649], ["O", 0.9317, 0.435, 0.856], ["Sm", 0.1381, 0.437, 0.8579], ["O", 0.5613, 0.6905, 0.7993], ["O", 0.439, 0.1228, 0.7535], ["O", 0.5078, 0.4842, 0.9624], ["Sm", 0.9215, 0.038, 0.871], ["O", 0.5717, 0.5459, 0.9003], ["N", 0.1959, 0.1307, 0.7038], ["O", 0.6718, 0.3391, 0.9646], ["N", 0.4586, 0.788, 0.9033], ["O", 0.3298, 0.6527, 0.8431], ["O", 0.3141, 0.1703, 0.9637], ["Sm", 0.3682, 0.5001, 0.6779], ["O", 0.8546, 0.4944, 0.7044], ["Sm", 0.112, 0.6126, 0.6861], ["O", 0.1317, 0.439, 0.9086], ["Lu", 0.4897, 0.1882, 0.6731], ["O", 0.9408, 0.6173, 0.8049], ["N", 0.336, 0.6448, 0.9624], ["Sm", 0.7427, 0.9357, 0.81], ["O", 0.3323, 0.6671, 0.6488], ["O", 0.9104, 0.6788, 0.9115], ["O", 0.135, 0.2072, 0.7677], ["Lu", 0.3824, 0.8552, 0.8625], ["Sm", 0.2176, 0.2751, 0.9238], ["O", 0.6678, 0.3616, 0.8301], ["Sm", 0.4748, 0.1307, 0.8042], ["N", 0.4926, 0.0061, 0.9594], ["Lu", 0.7043, 0.5278, 0.6757], ["O", 0.3323, 0.8713, 0.7979], ["O", 0.6463, 0.8432, 0.6441], ["O", 0.3619, 0.5066, 0.7505], ["N", 0.499, 0.8397, 0.7388], ["O", 0.828, 0.6572, 0.967], ["Lu", 0.3188, 0.8867, 0.7435], ["O", 0.0694, 0.0404, 0.9081], ["Sm", 0.9415, 0.6401, 0.7502], ["Sm", 0.9159, 0.6483, 0.8619], ["O", 0.319, 0.1441, 0.6431], ["O", 0.8059, 0.1169, 0.9006], ["O", 0.52, 0.5019, 0.6442]]}, "definitions": "The barrier for holes is the channel's valence edge less the insulator's, and that for electrons is the insulator's conduction edge less the channel's. By our own rule, the glass's valence edge passes over one filled level for every 20 anions, which in oxides usually puts it 0.2 to 0.7 eV under the highest, and with nitrogen can put it further. Its conduction edge passes over up to as many empty levels that are spread over fewer than ten atoms.", "run_times": ["r²SCAN and HSE06 on the channel's crystal in our DFT code (8 atoms): 8 s on 16 vCPUs (Intel Xeon).", "melt, quench and vibrations of the glass with PET-MAD, 6 runs (99 atoms): 1,732 to 2,058 s each on 4 vCPUs (AMD EPYC).", "r²SCAN relaxation of the glass in our DFT code, 6 runs (99 atoms): 402 to 1,537 s each on 16 vCPUs (Intel Xeon).", "levels of the glass in our DFT code, once with HSE06 and twice with dielectric-dependent PBE0, 6 runs (99 atoms): 718 to 1,061 s each on 16 vCPUs (Intel Xeon).", "melt and quench of the insulator on the channel with PET-MAD, 10 runs (273 atoms): 756 to 3,607 s each on 16 vCPUs (AMD EPYC, Intel Xeon).", "r²SCAN relaxation of the stack in our DFT code, 10 runs (369 atoms): 290 to 799 s each on 16 vCPUs (Intel Xeon)."]}